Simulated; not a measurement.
{"material": "amorphous Hf₈₄Mg₁₆ oxynitride with 49% N", "nominal_atomic_percent": {"Hf": 33.9, "Mg": 6.46, "N": 29.23, "O": 30.42}, "how_its_cells_were_made": "The learned potential PET-MAD-S 1.6 cooled 6 melts of about 100 atoms (starting temperature 4300 to 4500 K) at 95 to 290 K/ps, with its pressure corrected to DFT's, to 45% of their starting temperature, and then to 300 K in a few ps. VASP, in r²SCAN+rVV10 without spin, then relaxed each glass's atoms and volume at 0 K. Springs kept the hot anions from pairing. So fast a quench leaves more disorder than a real glass has, and the composition may really crystallise or unmix.", "cell": "Number 2 of 6. One cell's values scatter about the glass's.", "atoms_in_the_cell": {"Hf": 35, "Mg": 7, "N": 30, "O": 32}, "structure": {"method": "A learned potential's quench, last relaxed in r²SCAN+rVV10 by our DFT code.", "cubic_cell_side_angstrom": 10.88, "positions_angstrom": {"Hf": [[7.9, 9.21, 9.7], [5.96, 3.11, 9.53], [9.27, 6.06, 9.59], [1.89, 8.57, 5.81], [6.34, 9.91, 4.08], [0.38, 2.25, 2.79], [3.57, 3.01, 7.4], [4.12, 0.42, 9.51], [1.55, 5.56, 7.51], [8.86, 3.12, 7.28], [4.56, 8.38, 8.49], [3.72, 9.02, 0.56], [9.53, 4.73, 1.77], [3.95, 5.44, 9.74], [9.92, 5.35, 5.18], [7.31, 8.47, 6.41], [1.37, 8.12, 9.34], [1.39, 9.61, 2.7], [8.48, 2.76, 3.91], [1.9, 6.61, 1.76], [5.94, 4.12, 1.84], [0.41, 10.88, 10.74], [0.9, 4.05, 10.29], [9.34, 0.27, 5.93], [9.52, 7.94, 1.16], [9.75, 8.46, 4.31], [3.69, 0.33, 5.65], [6.53, 6.92, 0.32], [2.93, 1.87, 0.95], [7.22, 6.1, 4.15], [6.75, 0.6, 7.65], [5.64, 1.21, 2.18], [3.5, 3.78, 4.08], [4.41, 6.91, 3.77], [8.9, 2.22, 10.68]], "Mg": [[6.19, 3.24, 5.36], [6.74, 5.83, 7.98], [4.35, 5.9, 6.53], [0.85, 2.49, 5.82], [8.82, 10.86, 1.92], [10.2, 8.92, 7.68], [1.01, 1.1, 8.28]], "N": [[1.57, 8.61, 0.73], [2.36, 1.43, 6.84], [8.25, 9.81, 4.77], [5.3, 5.11, 4.58], [0.81, 7.56, 7.29], [9.69, 4.15, 10.59], [9.98, 8.14, 9.96], [5.8, 4.89, 10.75], [1.28, 0.59, 1.76], [5.92, 10.03, 9.05], [4.26, 0.16, 0.76], [4.17, 2.99, 2.22], [3.09, 9.43, 9.52], [2.26, 4.0, 8.76], [10.4, 4.18, 3.59], [8.66, 7.14, 5.7], [5.06, 1.64, 8.07], [8.19, 4.37, 5.36], [3.15, 6.75, 8.33], [7.77, 2.22, 8.84], [5.14, 4.5, 8.07], [7.81, 1.78, 6.05], [7.42, 7.29, 9.21], [8.42, 9.95, 7.58], [10.2, 9.46, 2.48], [6.15, 7.92, 4.4], [9.32, 2.3, 1.91], [4.66, 7.46, 10.49], [6.57, 2.5, 3.42], [7.66, 8.65, 0.78]], "O": [[10.77, 9.62, 5.81], [7.76, 4.59, 2.7], [5.73, 7.29, 7.05], [8.48, 4.97, 8.1], [9.22, 0.11, 10.84], [2.27, 10.23, 4.5], [10.86, 4.33, 6.6], [2.14, 1.01, 10.04], [1.34, 3.26, 1.22], [2.81, 4.57, 6.12], [3.29, 7.19, 5.36], [7.0, 10.69, 2.36], [4.4, 2.46, 5.45], [4.14, 2.53, 10.29], [4.7, 0.21, 3.73], [2.41, 5.48, 0.23], [3.43, 9.52, 6.81], [0.44, 5.86, 9.3], [1.87, 2.63, 4.14], [5.9, 6.27, 2.25], [8.48, 6.16, 0.62], [10.81, 1.9, 9.92], [10.36, 1.72, 7.13], [9.06, 6.83, 3.16], [0.04, 6.21, 1.41], [3.34, 8.16, 2.47], [2.9, 5.53, 3.12], [0.57, 10.05, 8.85], [0.92, 7.88, 3.99], [10.18, 1.44, 4.4], [5.85, 10.4, 6.05], [6.72, 2.46, 0.6]]}}, "density": {"method": "The volume that VASP's r²SCAN+rVV10 gave after the learned potential's quench.", "known_error": "It was 4% from the measured density (root mean square) in 45 oxide glasses and dense films.", "g_per_cm3": 9.47}, "thermal_conductivity": {"method": "Calculated by the harmonic theory of Allen and Feldman, in r²SCAN+rVV10 without spin, by our plane-wave PAW DFT code. That relaxed the cell's atoms again at its volume, to 0.003 eV/Å, and found its force constants by perturbation theory, at 500 eV and Γ. They were interpolated to 4×4×4 wavevectors, with the long-ranged forces of the Born charges. A mode's diffusivity sums its couplings to the others by the heat flux, and we gave that sum's delta function a Gaussian's standard deviation of 1.1 meV, which is four spacings of the lower half of the modes. The modes have Bose–Einstein statistics, and the structure is frozen at every temperature. Anharmonicity, the long free paths of sound waves, any electrons' heat and a film's interfaces are left out.", "known_error": "It usually reads low, and it failed its check on films. For about 55 bulk oxide glasses at room temperature, it gave a median 0.8 of the measured value, and 0.65 to 1.1 for eight in ten. About a quarter of those were measured as diffusivities, which we multiplied by our own heat capacities. For 19 oxide and nitride films the median was 0.8 too, but that range was 0.5 to 1.6, and it predicted the changes between one laboratory's films no better than assuming none. In–Zn and In–Ga–Zn oxides read 0.45 to 0.75, and no oxide of Hf or Zr could be checked. Other temperatures are nearly unchecked, and the cold values can be much lower still, as Si₃N₄'s was at 100 K.", "at_300_k_w_per_m_k": 0.826, "along_x_y_and_z_at_300_k_w_per_m_k": [0.844, 0.857, 0.778], "by_temperature_w_per_m_k": {"100 K": 0.4, "150 K": 0.553, "200 K": 0.674, "250 K": 0.762, "300 K": 0.826, "400 K": 0.906, "500 K": 0.95, "600 K": 0.977}}, "dielectric_response": {"method": "Perturbation theory in r²SCAN+rVV10 by our DFT code, on a shifted 2×2×2 mesh, with the ions' part from the harmonic modes at Γ. One soft mode can dominate that part in a cell.", "known_error": "These weren't themselves checked against measurements. In 356 oxide cells both constants were a median 2% above those of a method in VASP, whose static constant erred by about 25% against measured oxides. That one was 1.6 to 1.8 times too high for five of nine films with much La or Zr, and only 0.4 to 0.6 of the four highest measured constants, those of Nb₂O₅, SrTa₂O₆, LaLuO₃ and a bismuth borate.", "electronic_dielectric_constant": 5.95, "static_dielectric_constant": 29.0, "mean_born_charges_e": {"Hf": 4.91, "Mg": 2.19, "N": -3.33, "O": -2.73}}, "notes_on_the_results": {"remarks": ["2 of the 6 melts showed Bragg peaks at first, and ended amorphous only when cooled again, faster."]}, "run_times": ["r²SCAN+rVV10 relaxation, perturbation theory with a field and Allen–Feldman sums in our DFT code (104 atoms): 1,059 s on 16 vCPUs (AMD EPYC)."]}